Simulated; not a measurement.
{"formula": "Y2MgHf", "space_group": "P4/mmm", "property": "optical response and colour of a metal", "method": {"name": "r²SCAN", "program": "dft", "known_error": "In our tests on 21 metals, its reflectance near 633 nm missed the measured one by 4 percentage points in the median, but by 19 to 28 in copper, TiN and AuAl₂, and in an earlier test by 38 in VN."}, "notes": ["The spectrum is that of independent particles, without local fields or spin–orbit coupling. The free electrons' damping isn't calculated, but taken as 0.1 eV. The transitions between bands are smeared by 0.1 eV, and their lifetimes, which would smooth peaks and dips, are left out.", "A reflectance is a flat surface's at normal incidence, and the colour is that of its mirror reflection in daylight. They and ε are means over polarisations. The film is free-standing and has that mean ε, and the sunlight is AM1.5G. The sphere is far smaller than the wavelength, and a value for a range is a mean over photon energy. The dip is the lowest clear local minimum from 390 to 750 nm, and its place is only rough.", "These are the figures of the magnetic order that is given, and can change much with that order. The plasma energy and colour can be far off if the moments are false.", "The lowest plasmon is taken as the first energy at which ε₁ rises through zero with an ε₂ under 2, or under 5 if that zero is sharp. The strongest peak of energy loss can lie far higher. Over 8 eV ε₁ often grazes zero, so the plasmon can be many eV wide, and another zero could have counted. Its energy hasn't been tested against measurement."], "caution": "The crystal's structure or ground state is in some doubt; see the notes after the results.", "values": {"unscreened_plasma_energy_of_free_electrons_eV": 2.16, "least_unscreened_plasma_energy_over_polarisations_eV": 1.69, "polarisation_of_plasmon_and_onset": "across c", "lowest_plasmon_eV": 12.6, "interband_onset_eV": null, "reflectance_percent": {"450 nm": 56, "550 nm": 57, "633 nm": 56, "650 nm": 55}, "permittivity_at_633_nm": {"ε1": -2.5, "ε2": 19}, "dip_in_reflectance": {"wavelength_nm": 690, "reflectance_percent": 54}, "interband_ε2": {"0.5 eV": 74, "0.75 eV": 46, "1 eV": 42, "1.25 eV": 33, "1.5 eV": 21, "2 eV": 19, "3 eV": 9.5, "5 eV": 4.0}, "plasmonic_quality_−ε1/ε2_at_633_nm": 0.13, "colour_CIELAB": {"L*": 80, "a*": -1, "b*": 2, "C*": 2}, "sunlight_absorbed_by_an_opaque_piece_percent": 40, "daylight_through_a_10_nm_film_percent": 26, "width_of_hyperbolic_range_eV": 0.0, "absorption_of_a_small_sphere_in_water_um2_per_um3": {"400 to 700 nm": 20, "700 to 1350 nm": 5.8}, "mean_interband_ε2_from_800_to_2500_nm": 40}, "structure": {"cell": {"a": 3.434, "c": 9.31}, "sites": [["Y", "2g", 0, 0, 0.2566], ["Mg", "1c", 0.5, 0.5, 0], ["Hf", "1d", 0.5, 0.5, 0.5]], "relaxed_in": "r²SCAN", "starting_structure": "a calculated one from the Alexandria database"}, "ground_state": {"method": "r²SCAN", "program": "dft", "energy_above_hull_meV_per_atom": 94, "magnetic_order": "antiferromagnetic"}, "notes_on_the_results": {"notes": ["The free electrons' plasma energy is 2.16 eV (2.4 across c and 1.7 along c). The plasmon is given for light polarised across c, where the crystal conducts best. That polarisation's ε₁ first rises through zero at 1.79 eV, but with an ε₂ of 15 that is too damped to count as a plasmon. The lowest zero that is sharp, or has little loss, is the plasmon at 12.60 eV.", "Up to 8 eV, the mean ε₂ of the transitions between bands has a local peak of 4.1 at 7.5 eV. For light polarised across c, the ε₂ of the transitions between bands is already over 1 at 0.3 eV, the lowest energy that is looked at, so no onset is given. A clear window, in which it stays under 1 just above the plasmon, is looked for only where the plasmon lies under 5 eV.", "At 633 nm, by axis, ε is 0.77 + 18i across c and −9.2 + 20i along c. Depending on the polarisation, it reflects 52% across c and 64% along c, a contrast of 12 points.", "The absorption of a small sphere of it in water has no strong, clear peak between 0.5 and 5 eV, but rises to 117 μm² per μm³ by 5 eV. The sphere's plasmon needs ε₁ near −3.5 and a small ε₂.", "From 0.3 eV, the lowest energy that is looked at, to 1.15 eV, ε₁ is negative for one polarisation and positive for another, and that is the widest of several such stretches. But to count as hyperbolic it has to be larger in size than ε₂ in both, and no such range is 0.05 eV wide. Within that stretch it comes nearest at 0.50 eV, where ε is −24 + 84i across c and 18 + 64i along c.", "The remaining notes are on the crystal's structure and ground state.", "DFT often gives a metal weak moments that the real one lacks, so this one's may not be real."]}, "run_times": {"this_property": ["r²SCAN single point with independent-particle optics (8 atoms, 980 k-points, 245-point k-mesh for the optics, 150 bands, k·p interpolation between the k-points, spin-polarised): 51 s on 16 vCPUs (AMD EPYC)."]}}